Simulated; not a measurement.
{"formula": "FeCoAl2", "space_group": "P4/mmm", "property": "magnetic ground state among collinear orders", "method": {"name": "r²SCAN", "program": "dft", "known_error": "On metals of V to Ni other than oxides and halides in our tests, it told rightly whether a magnet has a net moment or is an antiferromagnet in 82 of 96, made strong magnets' net moments 14% too large on average, and gave moments to 13 of 22 that have no magnetic order. Its competing phases and elements may have used one too. Put on one zero, their energies agreed within 0.13 meV per atom in nine of ten, but about one magnetic run in fifty ended in another state."}, "notes": ["The moments are spins alone, and a site's is that within a sphere whose radius is about 0.4 of its atom's shortest bond.", "r²SCAN puts the magnetic metals Cr, Fe and Co too low in energy beside many of their compounds, so one that has been made can seem unstable, most of all where that element is among its competing phases.", "Plain r²SCAN's moments in the antiferromagnetic metals that we tested were about right where the measured ones are large, but 1 to 2 μB too high where those are about 2 μB or less. Plain r²SCAN also gives moments, small or large, to many metals that have no magnetic order."], "caution": "Some of these results are doubtful; see the notes after them.", "structure": {"cell": {"a": 2.781, "c": 6.177}, "sites": [["Fe", "1a", 0, 0, 0], ["Co", "1b", 0, 0, 0.5], ["Al", "2h", 0.5, 0.5, 0.2642]], "relaxed_in": "r²SCAN", "starting_structure": "a calculated one from the Alexandria database"}, "values": {"magnetic_order": "antiferromagnetic", "kind_of_order_is_decided_in_this_method": true, "net_moment_μB_per_formula_unit": 0.0, "site_moments_μB": {"Fe": [2.1, -2.1], "Co": [0.68, -0.68]}, "list_of_orders": [{"order": "the ground state's order (spins opposed in all of the Fe–Fe pairs at 2.78 Å, none at 6.18 Å and all at 6.22 Å)", "energy_meV_per_magnetic_atom": -23}, {"order": "parallel spins", "energy_meV_per_magnetic_atom": 0}, {"order": "spins opposed in half of the Fe–Fe pairs at 2.78 Å, none at 6.18 Å and half at 6.22 Å", "energy_meV_per_magnetic_atom": 21}, {"order": "spins opposed in none of the Fe–Fe pairs at 2.78 Å, all at 6.18 Å and none at 6.22 Å", "energy_meV_per_magnetic_atom": 22}]}, "ground_state": {"method": "r²SCAN", "program": "dft", "energy_above_hull_meV_per_atom": 15}, "notes_on_the_results": {"notes": ["By their coarse meshes of k-points, the list's energies can be several meV off.", "Spins are opposed in all of the Co–Co pairs at 2.78 Å and in all of the Fe–Fe pairs at 2.78 Å. The spins form alternating (110) layers, 2.0 Å apart.", "This is the lowest state found from 30 collinear starts. The list's distances and energies, per Fe or Co atom, are from rougher runs with fewer k-points, on one structure close to the final one. With the two compared states relaxed and with the full k-points, this state lies 14.8 meV per Fe or Co atom below parallel spins."]}}